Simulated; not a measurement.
{"formula": "Zn2InAsO6", "space_group": "C2/c", "property": "electric field gradients and quadrupole couplings", "method": {"name": "r²SCAN", "program": "dft", "known_error": "In our tests on 74 crystals, 83 quadrupole couplings of various elements lay typically 10% from the measured ones, and within 25% four times in five, though small ones can be far off."}, "notes": ["The gradients are for atoms at rest. Vzz is the tensor's principal value of largest size. A coupling is the size of eQVzz/h, for the isotope's tabulated quadrupole moment Q (Stone, IAEA, INDC(NDS)-0833, 2021). A site's number counts its element's sites in the structure's order.", "Spin–orbit coupling is left out, which can move the gradients at and beside In. In our tests it moved some heavy elements' by next to nothing, and Bi's in Bi₂Se₃ by over half.", "The remaining notes are on the crystal's structure and ground state.", "The gap of an oxide of Zn, Cd, In or tetravalent Sn in r²SCAN is often half the real one."], "caution": "Some of these results are doubtful; see the notes after them.", "structure": {"cell": {"a": 9.449, "b": 9.029, "c": 5.34, "beta": 97.03}, "sites": [["Zn", "8f", 0.1768, 0.0937, 0.2956], ["In", "4e", 0, 0.4096, 0.25], ["As", "4e", 0, 0.7735, 0.25], ["O", "8f", 0.1026, 0.2453, 0.0578], ["O", "8f", 0.1126, 0.3956, 0.6337], ["O", "8f", 0.1236, 0.0983, 0.6407]], "relaxed_in": "r²SCAN", "starting_structure": "a calculated one from the Alexandria database"}, "values": {"sites": {"Zn": {"Vzz_1e21_V_per_m2": 2.12, "asymmetry": 1.0, "isotope": "67Zn", "quadrupole_coupling_size_MHz": 6.24, "highest_NQR_line_MHz": 1.65}, "In": {"Vzz_1e21_V_per_m2": 10.7, "asymmetry": 0.21, "isotope": "115In", "quadrupole_coupling_size_MHz": 199, "highest_NQR_line_MHz": 33.1}, "As": {"Vzz_1e21_V_per_m2": -5.33, "asymmetry": 0.69, "Vzz_axis": "towards a neighbouring O", "isotope": "75As", "quadrupole_coupling_size_MHz": 40.1, "highest_NQR_line_MHz": 21.6}, "O1": {"Vzz_1e21_V_per_m2": 11.8, "asymmetry": 0.77, "isotope": "17O", "quadrupole_coupling_size_MHz": 7.33, "highest_NQR_line_MHz": 2.01}, "O2": {"Vzz_1e21_V_per_m2": 5.73, "asymmetry": 0.45, "isotope": "17O", "quadrupole_coupling_size_MHz": 3.54, "highest_NQR_line_MHz": 1.03}, "O3": {"Vzz_1e21_V_per_m2": 12.0, "asymmetry": 0.85, "isotope": "17O", "quadrupole_coupling_size_MHz": 7.43, "highest_NQR_line_MHz": 2.01}}}, "ground_state": {"method": "r²SCAN", "program": "dft", "energy_above_hull_meV_per_atom": 50, "magnetic_order": "none"}, "notes_on_the_results": {"notes": ["By Löwdin's projections, As's p orbital along the axis of Vzz holds 0.66 electrons, and the two across it 0.66 each on average. These counts move charge from anions to cations, so they compare only between sites with like neighbours, and to about 0.03 electron. In our tests an imbalance of under 0.2 electron followed the gradient poorly.", "Where the asymmetry is near 1, Vzz's sign and axis say little."]}, "run_times": {"this_property": ["r²SCAN single point with electric field gradients (20 atoms, 180 k-points): 9 s on 16 vCPUs (AMD EPYC).", "r²SCAN single point (20 atoms, 180 k-points): 13 s on 16 vCPUs (AMD EPYC).", "Together these used 5.9 vCPU-minutes."]}}